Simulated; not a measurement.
{"formula": "TbErW2N6", "space_group": "C2/c", "property": "relaxed structure and formation energy", "method": {"name": "r²SCAN", "program": "our DFT code", "known_error": "On compounds of trivalent lanthanides with 4f in the core in our tests, it missed measured volumes by 1.5% and five formation enthalpies by 0.1 eV per atom on average. Its competing phases and elements may have used any of our builds. Put on one zero, their energies agreed within 0.13 meV per atom in nine of ten, but about one magnetic run in fifty ended in another state."}, "notes": ["A learned potential took the relaxation's first steps, and DFT finished it. No distortion of lower symmetry was looked for, except any that an order of spins or orbitals brings, so the crystal may be unstable against one.", "The values with spin–orbit coupling rest on a further run, with no atom moved. All the others leave it out. In our tests on six compounds, our DFT code and VASP differed by 0.01 eV per atom on average in the coupling's effect on the formation energy.", "The hull is built from a list of measured and predicted phases of these elements, in the same method. Most of those were relaxed by a learned potential and then loosely by DFT, which in a few left the potential's cell as it was.", "A label such as N1 counts that element's sites, in the structure's order.", "Our list of phases has no other structure of this formula, so none was compared.", "Tb and Er are calculated as trivalent, with their 4f electrons held in the core, so those moments and levels are left out. Their PAW files are pslibrary's, regenerated with an added f projector that was set by agreement with VASP.", "Holding 4f in the core leaves false steps in formation energy from one lanthanide to the next. The energy above the hull mostly cancels these steps. A frozen 4f shell overstates the lanthanides' contraction. In our r²SCAN tests against measured cells, insulators' volumes were typically 2% too large with Pr or Nd and 1 to 2% too small with Dy to Tm, against 0.5% too large with Y, La or Lu.", "The gap in r²SCAN is usually too narrow, but the 4f levels that are left out, above all Pr's and Tb's, can really lie inside a wide gap, and make the real one narrower still.", "Its values with spin–orbit coupling are our DFT code's without it, plus the changes that VASP finds in r²SCAN, since our DFT code can't add it with our PAW files that hold 4f electrons in the core."], "values": {"formation_energy_eV_per_atom": -1.235, "energy_above_hull_meV_per_atom": 0, "band_gap_eV": 2.7, "gap_is_direct": false, "least_direct_gap_eV": 2.9, "density_g_per_cm3": 8.72, "volume_Å3_per_atom": 14.81, "magnetic_order_without_4f_moments": "none", "formation_energy_with_spin_orbit_eV_per_atom": -1.214, "band_gap_with_spin_orbit_eV": 2.65, "least_direct_gap_with_spin_orbit_eV": 2.84, "dimensions_of_bonding": 3, "is_polar": false, "nearest_neighbours_Å": {"W–N": 1.78, "Er–N": 2.26, "Tb–N": 2.35}, "neighbours": {"Tb": "8 N (6 at 2.35 to 2.55 and 2 at 3.29 Å), 6 W (2 at 3.26, 2 at 3.59 and 2 at 3.69 Å) and 3 Er (1 at 3.63 and 2 at 3.67 Å) [2 more N at 3.83 Å]", "Er": "6 N (2 at 2.26, 2 at 2.34 and 2 at 2.40 Å), 2 Er at 3.50 Å, 4 W (2 at 3.57 and 2 at 3.60 Å) and 3 Tb (1 at 3.63 and 2 at 3.67 Å) [ErN₆ octahedron, angles 79 to 103°]", "W": "4 N at 1.78 to 1.92 Å, 3 Tb (1 at 3.26, 1 at 3.59 and 1 at 3.69 Å), 2 W at 3.54 Å and 2 Er at 3.57 and 3.60 Å [WN₄ tetrahedron, angles 100 to 114°]", "N1": "1 W at 1.85 Å, 2 Er at 2.34 and 2.40 Å and 1 Tb at 2.35 Å", "N2": "1 W at 1.78 Å, 1 Er at 2.26 Å and 1 Tb at 2.48 Å", "N3": "2 W at 1.88 and 1.92 Å (137° apart) and 2 Tb at 2.55 and 3.29 Å"}, "lowest_mixture_of_other_formulas": [{"formula": "ErWN3", "space_group": "C2/c", "share_of_atoms": 0.5, "formation_energy_eV_per_atom": -1.234, "structure_is_by_analogy": true}, {"formula": "TbWN3", "space_group": "C2/c", "share_of_atoms": 0.5, "formation_energy_eV_per_atom": -1.213, "structure_is_by_analogy": true}], "energy_above_that_mixture_meV_per_atom": -12}, "structure": {"cell": {"a": 10.884, "b": 9.407, "c": 6.167, "beta": 110.24}, "sites": [["Tb", "4e", 0, 0.2015, 0.25], ["Er", "4e", 0, 0.5875, 0.25], ["W", "8f", 0.2096, 0.0922, 0.7413], ["N", "8f", 0.1099, 0.3907, 0.149], ["N", "8f", 0.1349, 0.261, 0.6551], ["N", "8f", 0.141, -0.0066, 0.4591]], "relaxed_in": "r²SCAN", "before_relaxation": {"source": "a calculated one from the Alexandria database", "space_group": "C2/c", "cell": {"a": 11.088, "b": 9.58, "c": 6.258, "beta": 111.51}, "sites": [["Tb", "4e", 0, 0.2091, 0.25], ["Er", "4e", 0, 0.5886, 0.25], ["W", "8f", 0.2098, 0.0905, 0.7327], ["N", "8f", 0.1093, 0.3921, 0.1509], ["N", "8f", 0.1322, 0.2585, 0.6628], ["N", "8f", 0.1433, 0.007, 0.4385]]}}, "notes_on_the_results": {"notes": ["Through its 8 N, Tb shares edges with 2 Tb, 3 Er and 4 W, and corners with 4 W. Through its 6 N, Er shares edges with 3 Tb and 2 Er, and corners with 6 W. Through its 4 N, W shares edges with 2 Tb, and corners with 2 Tb, 3 Er and 2 W (W–N–W 137°).", "The formation energy is relative to hcp Tb (taken without spin, though weak 5d moments would lower that metal by about 20 meV per atom in r²SCAN with 4f frozen), hcp Er (taken without spin, though weak 5d moments would lower that metal by about 20 meV per atom in r²SCAN with 4f frozen), bcc W and N₂ molecules.", "No moments survive from a start with parallel spins.", "The band gap is indirect, from Γ to a point near k = (0.08, 0, −0.42). The least direct gap lies at a point near k = (0, 0.37, 0). Here k is in the reciprocal axes of the conventional cell.", "In VASP's r²SCAN, the gap with spin–orbit coupling is 2.65 eV, against 2.70 eV without it."]}, "run_times": {"relaxation_and_ground_state": ["The learned potential PET-OMat, first guess at the structure, which DFT may not use (20 atoms): 15 s on 4 vCPUs (AMD EPYC).", "Our DFT code, r²SCAN single point (20 atoms, 36 k-points, spin-polarised): 30 s on 4 vCPUs (Intel Xeon).", "Our DFT code, r²SCAN single point (20 atoms, 120 k-points): 12 s on 16 vCPUs (Intel Xeon).", "Our DFT code, r²SCAN relaxation (20 atoms, 36 k-points, 7 steps): 10 s on 16 vCPUs (Intel Xeon).", "Our DFT code, r²SCAN single point with band energies (20 atoms, 36 k-points, bands at 89 k-points): 18 s on 16 vCPUs (Intel Xeon).", "Our DFT code, r²SCAN single point with band energies (20 atoms, 36 k-points, bands at 24 k-points): 27 s on 4 vCPUs (Intel Xeon)."]}}